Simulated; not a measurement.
{"formula": "TiP3O9", "space_group": "Cc", "property": "band gap", "method": {"name": "HSE06, without phonons or spin–orbit coupling", "program": "dft", "known_error": "In our tests on seven magnetic oxides of Ti or V, HSE06's gap was 0.9 to 2.2 eV wider than the measured one."}, "notes": ["Excitations within a partly filled d shell can absorb light far below this gap.", "Coordinates of k are in the reciprocal axes of the conventional cell.", "The remaining notes are on the crystal's structure and ground state.", "r²SCAN+U can choose the wrong magnetic order, or give one to a crystal that really has none.", "A U can give moments to a compound with one d electron that really has none, as it does the metal SrVO₃, and VO₂, whose ions really pair."], "caution": "The crystal's structure or ground state is in some doubt; see the notes after the results.", "structure": {"cell": {"a": 13.373, "b": 19.452, "c": 9.581, "beta": 127.24}, "sites": [["Ti", "4a", 0, 0.0794, 0], ["Ti", "4a", 0.0022, 0.4113, 0.0009], ["Ti", "4a", 0.4799, 0.2551, 0.9629], ["P", "4a", 0.1298, 0.1974, 0.3011], ["P", "4a", 0.1307, 0.1368, 0.8105], ["P", "4a", 0.1486, 0.4723, 0.8403], ["P", "4a", 0.2232, 0.3571, 0.7055], ["P", "4a", 0.2536, 0.3112, 0.2551], ["P", "4a", 0.2638, 0.0224, 0.7731], ["P", "4a", 0.3416, 0.1361, 0.6464], ["P", "4a", 0.3492, 0.1975, 0.1489], ["P", "4a", 0.3612, 0.468, 0.6774], ["O", "4a", 0.0205, 0.219, 0.2947], ["O", "4a", 0.0349, 0.1062, 0.8243], ["O", "4a", 0.0536, 0.4626, 0.8734], ["O", "4a", 0.0856, 0.1696, 0.6413], ["O", "4a", 0.101, 0.165, 0.1395], ["O", "4a", 0.1254, 0.311, 0.5643], ["O", "4a", 0.1285, 0.4705, 0.2236], ["O", "4a", 0.133, 0.3337, 0.0888], ["O", "4a", 0.148, 0.0141, 0.1291], ["O", "4a", 0.1588, 0.4011, 0.7701], ["O", "4a", 0.2118, 0.1455, 0.4594], ["O", "4a", 0.2147, 0.1907, 0.9633], ["O", "4a", 0.2265, 0.2594, 0.3583], ["O", "4a", 0.2328, 0.08, 0.8589], ["O", "4a", 0.2562, 0.4101, 0.6121], ["O", "4a", 0.2836, 0.4767, 0.0248], ["O", "4a", 0.3208, 0.0615, 0.6903], ["O", "4a", 0.3322, 0.2688, 0.2119], ["O", "4a", 0.3395, 0.3254, 0.861], ["O", "4a", 0.3413, 0.3646, 0.3828], ["O", "4a", 0.3554, 0.1862, 0.7742], ["O", "4a", 0.3671, 0.0175, 0.4247], ["O", "4a", 0.37, 0.1416, 0.2698], ["O", "4a", 0.3949, 0.4971, 0.8446], ["O", "4a", 0.4456, 0.1337, 0.6301], ["O", "4a", 0.4479, 0.2091, 0.125], ["O", "4a", 0.4664, 0.4418, 0.6792]], "relaxed_in": "r²SCAN+U (U = 1.4 eV on Ti)", "starting_structure": "a measured one from the Crystallography Open Database"}, "values": {"band_gap_eV": 3.11, "gap_type": "direct", "valence_top_at": "Γ", "conduction_bottom_at": "Γ", "least_direct_gap_eV": 3.11, "sizes_of_the_largest_moments_within_atomic_spheres_μB": {"Ti": 0.73}}, "ground_state": {"method": "r²SCAN+U", "program": "dft", "energy_above_hull_meV_per_atom": 0, "band_gap_eV": 1.92, "magnetic_order": "ferromagnetic", "kind_of_order_is_decided_in_this_method": false}, "notes_on_the_results": {"notes": ["Both edges belong to the majority spin.", "The valence bands are as high at the zone-boundary point k = (0.5, 0.5, −0.5), to within 0.01 eV.", "The remaining notes are on the crystal's structure and ground state.", "The magnetic order is undecided, since the lowest states are too close to rank with confidence.", "The gap depends on the order: in r²SCAN+U and on the same k-points, another state, with opposed spins and no net moment, has a gap that is 0.05 eV wider."]}, "run_times": {"this_property": ["HSE06 single point with band energies (78 atoms, 6 k-points, bands at 4 k-points, spin-polarised): 3.8 min on 32 vCPUs (AMD EPYC)."]}}